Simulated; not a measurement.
{"formula": "ZrTi2ZnC", "space_group": "P4/mmm", "property": "magnetic moments under pressure", "method": {"name": "r²SCAN, from cells of slightly less and more volume with the shape and atoms relaxed, at 0 K", "program": "dft", "known_error": "In our tests of r²SCAN on three strongly magnetic metals, the net moment's fall with pressure was within 12% of the measured one in two of them, but three times too small in YFe₂, and in 29 crystals whose d ln m/d ln V was 1 or more, another meta-GGA found no magnetic order in half, and typically differed by a factor of two in the rest."}, "caution": "The crystal's structure or ground state is in some doubt; see the notes after the results.", "values": {"log_moment_slope_with_log_volume": 6.12, "hydrostatic_bulk_modulus_GPa": 148}, "structure": {"cell": {"a": 4.182, "c": 4.476}, "sites": [["Zr", "1a", 0, 0, 0], ["Ti", "2e", 0, 0.5, 0.5], ["Zn", "1c", 0.5, 0.5, 0], ["C", "1b", 0, 0, 0.5]], "relaxed_in": "r²SCAN", "starting_structure": "a calculated one from the Alexandria database"}, "ground_state": {"method": "r²SCAN", "program": "dft", "energy_above_hull_meV_per_atom": 55, "magnetic_order": "antiferromagnetic", "kind_of_order_is_decided_in_this_method": false}, "notes_on_the_results": {"notes": ["With 2% less and more volume (steps of 0.02 in ln V), and the shape and atoms relaxed, in the same magnetic order, the pressure changes by +3.09 and −2.84 GPa, which is a bulk modulus of 148 GPa. Each 1% of volume changes a by 0.33% and c by 0.33%.", "The integral of the spin density's size, which is 0.15 μB per atom, changes by −12.06% when squeezed and by +12.42% when stretched, so d ln m/d ln V is 6.12.", "The remaining notes are on the crystal's structure and ground state.", "The magnetic order is undecided, since the lowest states are too close to rank with confidence. Only some starts reach its moments, and DFT often gives such a metal moments that the real one lacks, so this one's may not be real."]}, "run_times": {"this_property": ["r²SCAN relaxation in a fixed cell, 6 runs (10 atoms, 576 k-points, spin-polarised, 1 step): 13 to 20 s each on 16 vCPUs (AMD EPYC), summing to 97 s."]}}